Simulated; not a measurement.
{"formula": "Rb2CeZn3F12", "space_group": "R-3m", "property": "effective masses", "method": {"name": "r²SCAN without spin–orbit coupling or phonons, as the bare bands' conductivity masses, averaged over each edge's carriers at 300 K", "program": "The DFT code and BoltzTraP2 26.3.1"}, "notes": ["A carrier's mass is the harmonic mean over directions.", "The distance to the next band is the least at one k-point, among the states within 0.1 eV of the edge.", "A density-of-states mass gives the effective density of states at 300 K, and can lie under the conductivity mass where a band isn't parabolic.", "Values are capped at 50 mₑ. A heavier mass is only rough, and the interpolation's noise can make it far too light.", "Coordinates of k are in the reciprocal axes of the conventional cell."], "caution": "Some of these results are doubtful; see the notes after them.", "values": {"electron_mass_mₑ": "over 50", "electron_masses_by_direction_mₑ": {"in the ab plane": "over 50", "along c": "over 50"}, "electron_density_of_states_mass_mₑ": 42, "effective_density_of_conduction_states_at_300_K_per_cm3": 6.8e+21, "conduction_bottom_at": "zone-boundary point k = (0, 0, 1.5)", "distance_to_the_next_conduction_band_eV": 0.11, "hole_mass_mₑ": 1.4, "hole_masses_by_direction_mₑ": {"in the ab plane": 0.96, "along c": "over 50"}, "hole_density_of_states_mass_mₑ": 3.6, "effective_density_of_valence_states_at_300_K_per_cm3": 1.7e+20, "valence_top_at": "Γ", "distance_to_the_next_valence_band_eV": 0.9}, "structure": {"cell": {"a": 7.465, "c": 17.111}, "sites": [["Rb", "6c", 0, 0, 0.3942], ["Ce", "3a", 0, 0, 0], ["Zn", "9d", 0.5, 0, 0.5], ["F", "18h", 0.127, 0.873, 0.1499], ["F", "18h", 0.1632, 0.8368, 0.9551]], "relaxed_in": "r²SCAN", "starting_structure": "a calculated one from the Alexandria database"}, "ground_state": {"method": "r²SCAN", "program": "dft", "energy_above_hull_meV_per_atom": 69, "magnetic_order": "none"}, "notes_on_the_results": {"notes": ["The conduction band comes within 0.02 eV of its bottom at Γ too.", "Electrons, whose edge lies at the zone-boundary point k = (0, 0, 1.5): 5300 mₑ in the ab plane and 4800 along c, with a harmonic mean of 5100. Their band comes within 0.02 eV of that edge at Γ, where the gap counts as direct. Their density-of-states mass, with all bands and valleys, is 41.7 mₑ. At the edge's own wavevector, the next band lies 0.14 eV higher. Among the states within 0.1 eV of the edge, that vertical distance falls to about 0.11 eV.", "Holes, whose edge lies at Γ: 0.96 mₑ in the ab plane and 7300 along c, with a harmonic mean of 1.43. Their density-of-states mass, with all bands and valleys, is 3.60 mₑ. At the edge's own wavevector, the next band lies 1.00 eV lower. Among the states within 0.1 eV of the edge, that vertical distance falls to about 0.90 eV.", "The gap of these bands, 0.53 eV, is well under HSE06's with spin–orbit coupling, 2.31, so their edges may be other states than the real ones, or have other shapes.", "The conduction band may be cerium's 4f, which r²SCAN misplaces.", "The remaining notes are on the crystal's structure and ground state.", "At its size, the gap in r²SCAN is typically 20 to 40% too narrow, by our tests, and can be under half the real one."], "on_the_method": {"known_error": "We have no test on bands as narrow as its electrons', whose masses depend strongly on the functional, and whose real carriers often hop as small polarons."}}, "run_times": {"this_property": ["r²SCAN single point with band energies, 5 runs (18 atoms, 108 k-points): from 12 s (bands at 32 k-points) to 38 s (bands at 320 k-points) on 16 vCPUs (Intel Xeon), summing to 2.0 min.", "r²SCAN single point with band energies (18 atoms, 108 k-points, bands at 2 k-points): 15 s on 4 vCPUs (Intel Xeon).", "BoltzTraP2, band interpolation and Boltzmann transport (18 atoms, 7 bands, 295 irreducible k-points): 8 s on 4 vCPUs (AMD EPYC).", "Together these used 33 vCPU-minutes."]}}